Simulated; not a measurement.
{"formula": "AgTeSeO6", "space_group": "P-31c", "property": "a calculation that gave no result", "of": {"calculation": "magnetocrystalline anisotropy", "settings": {"functional": "r2SCAN", "self-consistent": false}}, "method": {"name": "magnetocrystalline anisotropy, for the crystal as relaxed in r²SCAN", "program": "dft"}, "notes": ["The remaining notes are on the crystal's structure and ground state.", "Without a U, r²SCAN can turn an insulating oxide or halide with moments into a metal.", "r²SCAN can give a metal moments that are too large, or that the real one lacks, and can choose the wrong order."], "caution": "The crystal's structure or ground state is in some doubt; see the notes after the results.", "structure": {"cell": {"a": 5.171, "c": 10.255}, "sites": [["Ag", "2b", 0, 0, 0], ["Te", "2c", "1/3", "2/3", 0.25], ["Se", "2d", "2/3", "1/3", 0.25], ["O", "12i", 0.0007, 0.3751, 0.1447]], "relaxed_in": "r²SCAN", "starting_structure": "a calculated one from the Alexandria database"}, "ground_state": {"method": "r²SCAN", "program": "dft", "energy_above_hull_meV_per_atom": 166, "magnetic_order": "ferromagnetic", "kind_of_order_is_decided_in_this_method": false}, "notes_on_the_results": {"notes": ["The anisotropy is not settled, since the spins' response to spin–orbit coupling could not be solved.", "The remaining notes are on the crystal's structure and ground state.", "The magnetic order is undecided, since a rougher run with opposed spins, which are slight within the atomic spheres, ended near or below parallel spins and wasn't followed up."]}, "run_times": {"this_calculation": ["r²SCAN single point with force-theorem magnetic anisotropy, stopped by an error (18 atoms, 196 k-points, spin-polarised): 32 s on 16 vCPUs (AMD EPYC)."]}}